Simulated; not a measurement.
{"material": "BeO, stress-free", "wanted": "its permittivity, stiffness and piezoelectric constants", "series": ["Wurtzites, in a cell of 48 formula units, stress-free: the host changes"], "method": "Plane-wave PAW DFT in our DFT code, at 0 K, in a neutral periodic cell of 48 formula units, Be48O48, with a smooth cutoff centred at 570 eV (510 in HSE06). Structures were searched with the learned potential PET-MAD, and relaxed on the forces of r²SCAN+rVV10. The cell's a and c are relaxed, and it keeps its hexagonal shape. Values in r²SCAN, PBEsol, LDA and HSE06 are each relaxed again in that functional, on its own lattice. Gaps are between the last filled and the first empty level on four k-points that include Γ, after a search for lower electronic states. Optical permittivities and Born charges are by perturbation theory, on k-points that our DFT code refines. The ions' harmonic response, the stiffness and the Berry phases are by finite differences on the k-point (¼, ¼, ¼), and in HSE06 on those four points.", "definitions": "Permittivities are relative and at fixed strain, stiffnesses are at fixed field, and piezoelectric constants are the proper ones. All are those of one domain, with no part from moving walls, hopping defects or a change of phase. Axis 3 is c, from a cation to the anion that it bonds along c, and the tensors are averaged about it. d33f = e33/C33 and e31f = e31 − e33·C13/C33 are a clamped film's, kt² = e33²/(e33² + ε₀·ε33·C33), and the sound speed is the longitudinal one at open circuit. The effective polar frequency is that at which one vibration with all the Born charges' strength would give the ions' part of the permittivity. The shifts are means along axis 3, for a field or a strain along it, and linearity is tested only there. Coordinations are Hoppe's effective ones.", "known_errors": ["Mean errors of r²SCAN+rVV10 against measurements at room temperature, with marks that were set beforehand: undoped wurtzites' stiffness, 5% on 15 values (mark 10%); undoped wurtzites' piezoelectric constants, 17% on 6 values (mark 20%); undoped wurtzites' static permittivity, 8% on 5 values (mark 15%); d33 in wurtzite alloys other than AlScN, 57% on 4 values (mark 30%), which misses; their gain in d33, 37% on 6 changes with doping (mark 50%); wurtzites' optical permittivity, 12% on 11 values (mark 10%) and 37% on 5 changes with doping (mark 50%), which misses.", "Most alloys' measured values are films' or resonators', and laboratories differ by up to about half, so that error may not all be the method's. Strained films, GaN's piezoelectric constants and hosts other than AlN, GaN and ZnO weren't checked against measurements.", "Against denser k-meshes, in three alloys, the semilocal permittivities, stiffnesses and e33 moved by 0.2% at most, and the shears' e by under 2%.", "In 8 polar cells VASP, along our DFT code's patterns of shifts, differed on average by 12.6% in the ions' part of ε33, 1.2% in e33 and 0.3% in C33.", "In 12 nitride alloys, the standard deviation between two or three quasi-random arrangements was 0 to 8% in e33, 1 to 12% in d33f and 0 to 5% in ε33."], "phases": {"wurtzite": {"static_permittivity_33": {"r²SCAN+rVV10": 7.43, "r²SCAN": 7.5, "PBEsol": 7.66, "LDA": 7.31, "HSE06": 7.45}, "static_permittivity_11": {"r²SCAN+rVV10": 6.66, "r²SCAN": 6.71, "PBEsol": 6.85, "LDA": 6.58, "HSE06": 6.66}, "optical_permittivity_33": {"r²SCAN+rVV10": 3.01, "r²SCAN": 3.0, "PBEsol": 3.19, "LDA": 3.16, "HSE06": 2.98}, "optical_permittivity_11": {"r²SCAN+rVV10": 2.95, "r²SCAN": 2.94, "PBEsol": 3.12, "LDA": 3.09, "HSE06": 2.93}, "e33_C_per_m2": {"r²SCAN+rVV10": 0.28, "r²SCAN": 0.23, "PBEsol": 0.37, "LDA": 0.45, "HSE06": 0.25}, "e31_C_per_m2": {"r²SCAN+rVV10": -0.18, "r²SCAN": -0.15, "PBEsol": -0.22, "LDA": -0.26, "HSE06": -0.16}, "e15_C_per_m2": {"r²SCAN+rVV10": -0.06, "r²SCAN": -0.03, "PBEsol": -0.08, "LDA": -0.11, "HSE06": -0.04}, "d33_pm_per_V": {"r²SCAN+rVV10": 0.7, "r²SCAN": 0.6, "PBEsol": 1.0, "LDA": 1.1, "HSE06": 0.6}, "d31_pm_per_V": {"r²SCAN+rVV10": -0.4, "r²SCAN": -0.3, "PBEsol": -0.6, "LDA": -0.6, "HSE06": -0.4}, "d15_pm_per_V": {"r²SCAN+rVV10": -0.4, "r²SCAN": -0.2, "PBEsol": -0.6, "LDA": -0.8, "HSE06": -0.3}, "d33f_pm_per_V": {"r²SCAN+rVV10": 0.56, "r²SCAN": 0.47, "PBEsol": 0.78, "LDA": 0.89, "HSE06": 0.51}, "e31f_C_per_m2": {"r²SCAN+rVV10": -0.23, "r²SCAN": -0.19, "PBEsol": -0.29, "LDA": -0.35, "HSE06": -0.21}, "thickness_coupling_kt2_percent": {"r²SCAN+rVV10": 0.2, "r²SCAN": 0.2, "PBEsol": 0.4, "LDA": 0.6, "HSE06": 0.2}, "C33_GPa": {"r²SCAN+rVV10": 506, "r²SCAN": 501, "PBEsol": 475, "LDA": 506, "HSE06": 502}, "C11_GPa": {"r²SCAN+rVV10": 465, "r²SCAN": 462, "PBEsol": 437, "LDA": 463, "HSE06": 464}, "C12_GPa": {"r²SCAN+rVV10": 128, "r²SCAN": 125, "PBEsol": 125, "LDA": 135, "HSE06": 128}, "C13_GPa": {"r²SCAN+rVV10": 88, "r²SCAN": 87, "PBEsol": 89, "LDA": 96, "HSE06": 91}, "C44_GPa": {"r²SCAN+rVV10": 149, "r²SCAN": 149, "PBEsol": 138, "LDA": 145, "HSE06": 150}, "sound_speed_along_c_km_per_s": {"r²SCAN+rVV10": 12.91, "r²SCAN": 12.87, "PBEsol": 12.55, "LDA": 12.78, "HSE06": 12.84}, "gap_eV": {"r²SCAN+rVV10": 8.55, "r²SCAN": 8.56, "PBEsol": 7.52, "LDA": 7.94, "HSE06": 9.65}, "lattice_constants_A": {"r²SCAN+rVV10": [2.687, 4.365], "r²SCAN": [2.691, 4.371], "PBEsol": [2.692, 4.371], "LDA": [2.665, 4.329], "HSE06": [2.684, 4.358]}, "what_explains_them_in_r²SCAN+rVV10": {"c_over_a": 1.625, "mean_u": 0.3776, "least_and_most_buckling_of_a_column_A": [0.53, 0.53], "volume_per_cation_site_A3": 13.64, "density_g_per_cm3": 3.044, "by_element": {"Be": {"coordination": 4.0, "bond_A": 1.642, "bader_charge_e": 1.76, "born_charge_11_33_e": [1.81, 1.86], "shift_against_O_pm_per_MV_per_cm": 0.18, "shift_against_O_pm_per_percent_of_strain": 0.4}, "O": {"coordination": 4.0, "bond_A": 1.642, "bader_charge_e": -1.76, "born_charge_11_33_e": [-1.81, -1.86]}}, "effective_polar_frequency_11_33_per_cm": [741, 701], "ions'_part_of_the_permittivity_33": {"linear": 4.42, "between fields of ±1 MV/cm": 4.43}, "with_the_ions_clamped": {"e33_C_per_m2": -0.59, "C33_GPa": 525}, "ions'_part_of_e33_C_per_m2": {"linear": 0.88, "between strains of ±0.5%": 0.88}}}}, "r²SCAN+rVV10_structure_of_the_wurtzite_phase": {"cell_A": [[8.06, 0.0, 0.0], [0.0, 9.307, 0.0], [0.0, 0.0, 8.73]], "fractional_positions": {"Be": "0.0000 0.0000 0.0000; 0.1667 0.2500 0.0000; 0.0000 0.1667 0.2500; 0.1667 0.4167 0.2500; 0.0000 0.0000 0.5000; 0.1667 0.2500 0.5000; 0.0000 0.1667 0.7500; 0.1667 0.4167 0.7500; 0.0000 0.5000 0.0000; 0.1667 0.7500 0.0000; 0.0000 0.6667 0.2500; 0.1667 0.9167 0.2500; 0.0000 0.5000 0.5000; 0.1667 0.7500 0.5000; 0.0000 0.6667 0.7500; 0.1667 0.9167 0.7500; 0.3333 0.0000 0.0000; 0.5000 0.2500 0.0000; 0.3333 0.1667 0.2500; 0.5000 0.4167 0.2500; 0.3333 0.0000 0.5000; 0.5000 0.2500 0.5000; 0.3333 0.1667 0.7500; 0.5000 0.4167 0.7500; 0.3333 0.5000 0.0000; 0.5000 0.7500 0.0000; 0.3333 0.6667 0.2500; 0.5000 0.9167 0.2500; 0.3333 0.5000 0.5000; 0.5000 0.7500 0.5000; 0.3333 0.6667 0.7500; 0.5000 0.9167 0.7500; 0.6667 0.0000 0.0000; 0.8333 0.2500 0.0000; 0.6667 0.1667 0.2500; 0.8333 0.4167 0.2500; 0.6667 0.0000 0.5000; 0.8333 0.2500 0.5000; 0.6667 0.1667 0.7500; 0.8333 0.4167 0.7500; 0.6667 0.5000 0.0000; 0.8333 0.7500 0.0000; 0.6667 0.6667 0.2500; 0.8333 0.9167 0.2500; 0.6667 0.5000 0.5000; 0.8333 0.7500 0.5000; 0.6667 0.6667 0.7500; 0.8333 0.9167 0.7500", "O": "0.0000 0.0000 0.1888; 0.1667 0.2500 0.1888; 0.0000 0.1667 0.4388; 0.1667 0.4167 0.4388; 0.0000 0.0000 0.6888; 0.1667 0.2500 0.6888; 0.0000 0.1667 0.9388; 0.1667 0.4167 0.9388; 0.0000 0.5000 0.1888; 0.1667 0.7500 0.1888; 0.0000 0.6667 0.4388; 0.1667 0.9167 0.4388; 0.0000 0.5000 0.6888; 0.1667 0.7500 0.6888; 0.0000 0.6667 0.9388; 0.1667 0.9167 0.9388; 0.3333 0.0000 0.1888; 0.5000 0.2500 0.1888; 0.3333 0.1667 0.4388; 0.5000 0.4167 0.4388; 0.3333 0.0000 0.6888; 0.5000 0.2500 0.6888; 0.3333 0.1667 0.9388; 0.5000 0.4167 0.9388; 0.3333 0.5000 0.1888; 0.5000 0.7500 0.1888; 0.3333 0.6667 0.4388; 0.5000 0.9167 0.4388; 0.3333 0.5000 0.6888; 0.5000 0.7500 0.6888; 0.3333 0.6667 0.9388; 0.5000 0.9167 0.9388; 0.6667 0.0000 0.1888; 0.8333 0.2500 0.1888; 0.6667 0.1667 0.4388; 0.8333 0.4167 0.4388; 0.6667 0.0000 0.6888; 0.8333 0.2500 0.6888; 0.6667 0.1667 0.9388; 0.8333 0.4167 0.9388; 0.6667 0.5000 0.1888; 0.8333 0.7500 0.1888; 0.6667 0.6667 0.4388; 0.8333 0.9167 0.4388; 0.6667 0.5000 0.6888; 0.8333 0.7500 0.6888; 0.6667 0.6667 0.9388; 0.8333 0.9167 0.9388"}}, "run_times": ["one phase's search with PET-MAD, and its r²SCAN+rVV10 relaxations in our DFT code (96 atoms): 43 s on 4 vCPUs (AMD EPYC).", "r²SCAN+rVV10 relaxations and responses to fields and strains, for 1 phase, in our DFT code (96 atoms): 577 s on 8 vCPUs (AMD EPYC).", "the phases relaxed again in r²SCAN, in our DFT code, with steps from PET-MAD (96 atoms): 47 s on 4 vCPUs (AMD EPYC).", "r²SCAN relaxations and responses to fields and strains, for 1 phase, in our DFT code (96 atoms): 430 s on 8 vCPUs (AMD EPYC).", "the phases relaxed again in PBEsol, in our DFT code, with steps from PET-MAD (96 atoms): 18 s on 4 vCPUs (AMD EPYC).", "PBEsol relaxations and responses to fields and strains, for 1 phase, in our DFT code (96 atoms): 210 s on 8 vCPUs (AMD EPYC).", "the phases relaxed again in LDA, in our DFT code, with steps from PET-MAD (96 atoms): 28 s on 4 vCPUs (AMD EPYC).", "LDA relaxations and responses to fields and strains, for 1 phase, in our DFT code (96 atoms): 184 s on 8 vCPUs (AMD EPYC).", "HSE06 relaxations and responses to fields and strains, for 1 phase, in our DFT code (96 atoms): 67 s on one H200."]}